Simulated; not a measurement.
{"material": "amorphous SiO₂/largely crystalline HfO₂ with an oxide layer of 75% Pm and 25% W", "family": "dipole layers between amorphous silica and largely crystalline hafnia", "design": {"dopant": "W", "codopant": "Pm", "share": 75}, "added_cations_1e14_per_cm2": {"Pm": 5.44, "W": 1.81}, "method": "Learned potentials made this structure. NEP89 quenched the two films, and PET-MAD relaxed them, and then, with every mass set to 25 u, melted the middle of the stack at 5000 K, held it at 3200 K for 4.5 ps, cooled it to 1400 K in 9 ps and then to 100 K, and relaxed it. r²SCAN in our DFT code at 500 eV (PAW, Γ point, dipole correction) then relaxed it for up to 12 steps, towards 0.12 eV/Å. Atoms tagged 0 stayed where the potentials put them, and those tagged 2 moved as one body. The undoped stacks' and crystalline oxides' values were calculated beforehand in our DFT code, with the same PAW files. A threshold shift is the vacuum step of a blank, which is the same stack with a layer of HfO₂, less this stack's. The learned potential is poor for open 4f shells, so it melted La in place of Pm, and only the DFT relaxation tells the two apart. There Pm is trivalent, with its 4f electrons held in the core, so their levels are left out of the gap.", "check_against_measurements": "This method missed its check: for six elements, differences between mean shifts were 0.32 V off, where 0.25 was allowed and predicting no change gives 0.44. That supports a large change's direction, and not its size. The other quantities are unchecked. No measured shift was compared for Pm. No measured shift was compared for W.", "limits": "There is no silicon channel, gate metal or fixed charge, and the layer was put at the interface by hand. The potentials have no explicit long-range electrostatics. PET-MAD's energies favour large dipoles more than r²SCAN's do, so it probably exaggerates differences between layers. The slab's free faces can set its gap. The melt's height is fixed by an assumed volume for each oxide, which the added thickness mostly repeats.", "note": "This is one small glass. Its step scatters from glass to glass by 0.6 to 1.2 V, depending on the layer, so only the mean of many is a prediction. A state's shares are as our DFT code divides it among the atoms, and another division would give other shares.", "caution": "Some of these results are doubtful; see the notes after them.", "zero_of_the_shifts": "The blank only adds HfO₂ to HfO₂, which should shift nothing, yet its vacuum step lies 0.26 ± 0.05 V from that of the stack with no layer, for an unknown cause. So the zero of these shifts is unsure by about that much, and those from the blank were mostly more negative than the measured ones.", "threshold_shift_of_all_cells_V": {"mean": -0.418, "standard_error": 0.075, "cells": 128, "mean_from_the_stack_with_no_layer": -0.153}, "r2SCAN": {"vacuum_step_hafnia_less_silica_eV": -1.424, "slab_gap_eV": 3.762, "highest_filled_state_shares": {"O": 0.95, "Si": 0.0, "Hf": 0.04, "Pm": 0.0, "W": 0.0}, "lowest_empty_state_shares": {"O": 0.4, "Si": 0.01, "Hf": 0.01, "Pm": 0.04, "W": 0.55}, "threshold_shift_V": -0.367, "largest_force_left_eV_per_angstrom": 0.1, "dopants": {"Pm": {"effective_coordination_number": 5.61, "oxygen_bond_angstrom": 2.376, "share_of_its_oxygens_on_Si": 0.5, "share_of_its_oxygens_on_Hf": 0.39}, "W": {"effective_coordination_number": 4.13, "oxygen_bond_angstrom": 1.807, "share_of_its_oxygens_on_Si": 0.22, "share_of_its_oxygens_on_Hf": 0.22}}, "Si_O_Si_bridges": 40, "oxygens_on_one_Si": 16, "O_O_bonds": 0}, "structure_from_the_learned_potentials": {"cell_angstrom": [10.5, 10.5, 30.0], "elements": "O O Si O Si O Si O O O O Si O Si O O Si O O O O O O Si O O O O Si O O O Si Si Si O O Si O O Si O Si O O Si Si O O Si O Si Si O Si Si O O O O O O O O O O O Si O O Si Si Hf O O Hf O Hf Hf O O O O O O Hf O Hf O O O O O Hf Hf O Hf Hf O O Hf Hf O O Hf Hf Hf O O Hf O Hf O O O O O O Hf Hf O O O Hf O Hf O O O O O O O O O O O O Hf O O O Hf Hf O Pm W O O W Pm Pm O Pm O O O O O O Pm O O O O Pm O", "tags": "11100011000100101010111111001111011110100100110001010000101110011011010122222211221222221121222212211121121121211122221212121121112111112112112111111111111111111111111", "positions_angstrom": [[7.234, 3.463, 10.564], [2.894, 5.746, 10.174], [1.412, 5.968, 10.795], [10.055, 2.446, 9.139], [4.059, 4.326, 6.189], [10.076, 6.903, 7.98], [8.052, 4.273, 11.673], [7.132, 1.721, 12.602], [9.13, 8.247, 6.102], [6.52, 6.773, 7.944], [8.006, 0.011, 6.034], [5.802, 8.667, 11.606], [5.602, 4.932, 6.123], [1.937, 6.441, 5.881], [1.033, 7.336, 9.954], [5.473, 0.71, 6.771], [4.818, 0.673, 15.978], [7.048, 4.171, 8.176], [4.554, 10.127, 17.142], [9.766, 10.467, 7.887], [8.726, 0.625, 10.398], [5.561, 8.264, 10.058], [3.799, 0.798, 10.692], [3.792, 1.79, 9.47], [5.126, 4.776, 9.756], [6.711, 7.454, 12.275], [3.003, 5.303, 5.343], [2.064, 6.485, 7.506], [8.076, 0.626, 11.862], [7.17, 4.277, 13.013], [5.335, 2.268, 9.135], [8.346, 9.666, 17.482], [3.913, 1.186, 6.615], [8.211, 7.314, 11.556], [6.182, 3.61, 9.387], [6.998, 9.876, 11.891], [0.65, 4.569, 10.346], [9.46, 9.825, 6.397], [8.55, 5.755, 11.355], [7.665, 1.368, 8.228], [1.809, 9.397, 6.138], [8.075, 7.837, 10.001], [6.841, 5.403, 7.12], [6.835, 9.361, 8.147], [9.01, 5.763, 14.377], [0.054, 3.083, 10.6], [6.793, 7.977, 9.002], [0.389, 10.054, 5.613], [3.007, 0.001, 5.906], [9.604, 10.327, 16.655], [3.948, 2.685, 5.897], [3.58, 4.596, 9.303], [1.074, 7.456, 8.341], [0.328, 6.162, 5.576], [9.141, 1.09, 8.903], [9.542, 6.713, 6.454], [9.097, 1.398, 16.594], [3.537, 4.511, 7.67], [9.577, 9.569, 15.206], [3.471, 1.42, 15.378], [9.403, 3.382, 11.754], [3.166, 1.264, 8.061], [1.465, 8.93, 7.701], [5.147, 2.781, 13.906], [4.554, 9.035, 12.489], [2.218, 7.992, 5.376], [9.396, 0.529, 12.826], [6.753, 2.872, 13.721], [8.254, 5.712, 6.341], [2.997, 3.174, 9.838], [6.946, 0.243, 7.277], [0.402, 1.285, 12.96], [9.814, 8.674, 24.22], [2.81, 2.177, 22.651], [8.059, 4.581, 24.646], [8.063, 0.767, 23.131], [9.808, 2.179, 22.648], [4.561, 0.767, 23.134], [7.492, 2.582, 17.089], [7.916, 1.002, 20.998], [2.81, 7.425, 22.635], [1.062, 9.819, 24.652], [6.432, 1.099, 18.864], [8.065, 9.823, 24.652], [9.812, 4.898, 22.832], [6.313, 8.676, 24.224], [6.311, 10.152, 22.842], [1.064, 6.013, 23.114], [8.051, 3.515, 20.834], [9.1, 3.02, 18.606], [4.559, 9.823, 24.657], [1.197, 7.064, 15.532], [9.817, 7.425, 22.632], [2.812, 3.43, 24.233], [6.311, 3.434, 24.228], [8.06, 2.137, 24.604], [2.693, 2.335, 20.542], [9.81, 3.432, 24.23], [9.813, 10.152, 22.836], [7.555, 2.809, 15.089], [4.503, 10.428, 19.093], [8.141, 4.847, 19.283], [4.563, 2.135, 24.608], [2.677, 1.083, 18.936], [6.487, 7.413, 20.508], [1.062, 0.766, 23.13], [9.744, 2.229, 20.492], [1.089, 6.146, 21.037], [1.062, 7.377, 24.59], [9.998, 7.352, 20.439], [1.062, 4.575, 24.648], [0.779, 6.52, 17.438], [0.494, 4.662, 16.579], [3.099, 9.064, 19.475], [6.312, 4.899, 22.826], [8.065, 7.383, 24.586], [6.307, 2.178, 22.648], [2.814, 4.896, 22.834], [2.61, 7.358, 20.477], [8.063, 6.016, 23.112], [2.494, 6.353, 18.613], [4.563, 4.58, 24.648], [8.314, 8.568, 20.418], [2.812, 8.674, 24.222], [1.112, 0.961, 21.051], [7.877, 10.177, 19.358], [1.058, 2.132, 24.605], [4.54, 6.59, 20.808], [9.794, 0.512, 19.39], [5.969, 9.133, 19.634], [6.314, 7.428, 22.634], [0.376, 8.184, 18.665], [4.359, 3.496, 20.286], [5.211, 4.655, 16.096], [1.016, 3.181, 19.819], [6.491, 3.602, 18.749], [4.566, 7.382, 24.586], [8.132, 6.156, 20.988], [6.258, 2.438, 20.478], [2.812, 10.15, 22.839], [9.841, 5.874, 18.96], [4.587, 1.002, 20.915], [4.562, 6.014, 23.113], [1.15, 10.024, 19.343], [6.764, 7.141, 15.484], [0.693, 4.709, 14.203], [4.07, 3.405, 15.572], [6.606, 6.252, 18.905], [5.619, 0.007, 14.749], [8.138, 6.08, 15.873], [7.417, 9.118, 14.382], [3.84, 0.685, 12.9], [5.54, 2.031, 16.559], [4.538, 5.065, 18.492], [0.456, 2.39, 14.124], [1.012, 8.73, 20.93], [2.964, 4.179, 14.441], [9.23, 7.124, 16.722], [7.946, 4.649, 16.991], [0.625, 10.456, 17.253], [0.672, 8.392, 13.756], [0.866, 1.973, 11.492], [1.239, 6.264, 12.363], [3.114, 3.475, 17.126], [9.162, 8.104, 12.576], [0.756, 2.544, 17.392], [1.484, 0.083, 13.192]]}, "structure_after_r2SCAN": {"cell_angstrom": [10.5, 10.5, 30.0], "elements": "O O Si O Si O Si O O O O Si O Si O O Si O O O O O O Si O O O O Si O O O Si Si Si O O Si O O Si O Si O O Si Si O O Si O Si Si O Si Si O O O O O O O O O O O Si O O Si Si Hf O O Hf O Hf Hf O O O O O O Hf O Hf O O O O O Hf Hf O Hf Hf O O Hf Hf O O Hf Hf Hf O O Hf O Hf O O O O O O Hf Hf O O O Hf O Hf O O O O O O O O O O O O Hf O O O Hf Hf O Pm W O O W Pm Pm O Pm O O O O O O Pm O O O O Pm O", "tags": "11100011000100101010111111001111011110100100110001010000101110011011010122222211221222221121222212211121121121211122221212121121112111112112112111111111111111111111111", "positions_angstrom": [[7.349, 3.237, 10.456], [2.936, 5.695, 10.148], [1.446, 5.859, 10.747], [10.055, 2.446, 9.139], [4.059, 4.326, 6.189], [10.076, 6.903, 7.98], [8.043, 4.058, 11.64], [7.154, 1.492, 12.368], [9.13, 8.247, 6.102], [6.52, 6.773, 7.944], [8.006, 0.011, 6.034], [5.802, 8.461, 11.594], [5.602, 4.932, 6.123], [1.937, 6.441, 5.881], [1.036, 7.25, 9.957], [5.473, 0.71, 6.771], [4.906, 0.064, 15.746], [7.048, 4.171, 8.176], [4.591, 9.449, 16.835], [9.766, 10.467, 7.887], [8.76, 0.459, 10.341], [5.551, 8.184, 10.03], [3.824, 0.718, 10.669], [3.812, 1.741, 9.475], [5.178, 4.669, 9.806], [6.697, 7.21, 12.21], [3.003, 5.303, 5.343], [2.064, 6.485, 7.506], [8.121, 0.349, 11.803], [7.028, 4.001, 12.895], [5.341, 2.204, 9.092], [8.328, 9.046, 17.129], [3.913, 1.186, 6.615], [8.195, 7.088, 11.464], [6.228, 3.513, 9.365], [7.058, 9.588, 11.899], [0.701, 4.445, 10.354], [9.46, 9.825, 6.397], [8.451, 5.537, 11.199], [7.665, 1.368, 8.228], [1.809, 9.397, 6.138], [8.084, 7.759, 9.975], [6.841, 5.403, 7.12], [6.835, 9.361, 8.147], [9.12, 5.076, 14.147], [0.082, 2.972, 10.627], [6.793, 7.977, 9.002], [0.389, 10.054, 5.613], [3.007, 0.001, 5.906], [9.627, 9.736, 16.393], [3.948, 2.685, 5.897], [3.638, 4.532, 9.307], [1.074, 7.456, 8.341], [0.328, 6.162, 5.576], [9.141, 1.09, 8.903], [9.542, 6.713, 6.454], [9.136, 0.796, 16.259], [3.537, 4.511, 7.67], [9.651, 8.979, 14.953], [3.543, 0.813, 15.163], [9.464, 3.283, 11.82], [3.166, 1.264, 8.061], [1.465, 8.93, 7.701], [5.109, 2.298, 13.735], [4.5, 8.756, 12.41], [2.218, 7.992, 5.376], [9.431, 0.272, 12.766], [6.696, 2.526, 13.524], [8.254, 5.712, 6.341], [3.035, 3.125, 9.857], [6.946, 0.243, 7.277], [0.452, 0.958, 12.89], [9.816, 7.841, 23.92], [2.813, 1.343, 22.352], [8.062, 3.747, 24.347], [8.065, -0.067, 22.832], [9.811, 1.346, 22.349], [4.564, -0.067, 22.835], [7.542, 1.98, 16.806], [7.908, 0.194, 20.705], [2.813, 6.591, 22.335], [1.065, 8.985, 24.352], [6.409, 0.323, 18.61], [8.068, 8.99, 24.353], [9.815, 4.064, 22.532], [6.315, 7.842, 23.924], [6.313, 9.318, 22.543], [1.066, 5.179, 22.815], [8.084, 2.716, 20.56], [9.153, 2.298, 18.316], [4.561, 8.989, 24.358], [1.198, 6.459, 15.27], [9.82, 6.592, 22.332], [2.815, 2.597, 23.933], [6.314, 2.6, 23.928], [8.062, 1.304, 24.304], [2.71, 1.537, 20.24], [9.813, 2.598, 23.931], [9.816, 9.318, 22.537], [7.543, 2.398, 14.859], [4.508, 9.649, 18.799], [8.165, 4.11, 19.029], [4.566, 1.302, 24.308], [2.71, 0.302, 18.644], [6.491, 6.642, 20.219], [1.065, -0.068, 22.831], [9.755, 1.44, 20.185], [1.093, 5.36, 20.736], [1.064, 6.543, 24.291], [10.01, 6.599, 20.153], [1.065, 3.741, 24.349], [0.828, 5.84, 17.153], [0.542, 4.014, 16.302], [3.104, 8.286, 19.18], [6.315, 4.065, 22.527], [8.067, 6.549, 24.286], [6.31, 1.344, 22.348], [2.816, 4.062, 22.535], [2.612, 6.581, 20.173], [8.065, 5.182, 22.813], [2.549, 5.592, 18.324], [4.566, 3.746, 24.349], [8.309, 7.773, 20.083], [2.814, 7.84, 23.923], [1.131, 0.17, 20.753], [7.854, 9.406, 19.058], [1.06, 1.298, 24.305], [4.539, 5.774, 20.496], [9.774, -0.284, 19.127], [5.966, 8.342, 19.331], [6.316, 6.594, 22.334], [0.402, 7.465, 18.378], [4.372, 2.704, 20.021], [5.206, 4.054, 16.046], [1.03, 2.366, 19.486], [6.522, 2.856, 18.508], [4.568, 6.548, 24.286], [8.133, 5.372, 20.71], [6.276, 1.648, 20.198], [2.814, 9.316, 22.539], [9.85, 5.16, 18.669], [4.579, 0.2, 20.631], [4.565, 5.18, 22.814], [1.174, 9.286, 19.056], [6.877, 6.537, 15.169], [0.816, 4.307, 14.023], [4.083, 2.813, 15.462], [6.584, 5.478, 18.645], [5.795, -0.492, 14.533], [8.193, 5.421, 15.605], [7.504, 8.548, 14.266], [3.802, 0.311, 12.8], [5.58, 1.426, 16.367], [4.562, 4.307, 18.37], [0.601, 1.973, 14.124], [1.023, 7.954, 20.645], [2.986, 3.682, 14.398], [9.269, 6.469, 16.465], [7.982, 4.033, 16.796], [0.635, 9.847, 17.008], [0.728, 7.991, 13.602], [0.858, 1.79, 11.465], [1.282, 6.072, 12.332], [3.107, 2.764, 17.006], [9.175, 7.759, 12.54], [0.745, 1.92, 17.084], [1.504, -0.303, 13.0]]}, "notes_on_the_results": {"known_limit": "Where our DFT code holds a lanthanide's 4f shell in the core, it uses pslibrary's PAW files with an added f projector. That projector was set by agreement with VASP, so a repeat in VASP isn't wholly independent. "}, "run_times": ["melt and quench of 2 cells with the learned potential PET-MAD, 64 runs (167 atoms): 3,200 to 5,192 s each on 4 vCPUs (AMD EPYC, Intel Xeon).", "r²SCAN relaxation in our DFT code, 128 runs (167 atoms): 168 to 844 s each on 16 vCPUs (AMD EPYC, Intel Xeon).", "HSE06 single point in our DFT code, 4 runs (167 atoms): 476 to 1,114 s each on 16 vCPUs (AMD EPYC, Intel Xeon)."]}